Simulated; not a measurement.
{"formula": "Gd3Al5O12", "space_group": "Ia-3d", "property": "vacancy", "of": {"defect": "Al vacancy", "site": ["Al", "24d", 0.375, 0, 0.25], "charge": 0}, "method": {"name": "r²SCAN supercell, relaxed in a fixed cell", "program": "dft", "known_error": "In 25 pure metals the vacancy's energy was 0.3 eV from the measured one on average and up to 1.1 eV off, and five vacancies other than O's in compounds with a gap were 0.2 to 1.1 eV too low; no alloy or metallic compound was checked, and of magnetic compounds only two oxides, whose O vacancies were 0.3 and 0.9 eV too high."}, "notes": ["It is in an antiferromagnetic supercell of 80 atoms that repeats every 10.5 Å.", "In the compound the chemical potential of Al is at most its element's, and wherever it is lower, the vacancy costs less by as much.", "Only the neutral defect was calculated, though in a crystal with a gap a charged one may cost less.", "An element's sites are numbered in the order in which the structure lists them.", "The remaining notes are on the crystal's structure and ground state.", "The gap in r²SCAN is typically 20 to 30% too narrow, by our tests.", "r²SCAN can choose the wrong magnetic order, or give one to a crystal that really has none."], "caution": "Some of these results are doubtful; see the notes after them.", "values": {"formation_energy_with_its_atom_put_in_its_element_eV": 12.05, "the_same_with_no_atom_moved_eV": 13.17, "element_as": "fcc Al (space group Fm-3m)", "change_of_net_moment_muB": 1.0}, "structure": {"cell": {"a": 12.107}, "sites": [["Gd", "24c", 0.125, 0, 0.25], ["Al", "16a", 0, 0, 0], ["Al", "24d", 0.375, 0, 0.25], ["O", "96h", 0.0317, 0.049, 0.6483]], "relaxed_in": "r²SCAN", "starting_structure": "a calculated one from the Materials Project"}, "ground_state": {"method": "r²SCAN", "program": "dft", "energy_above_hull_meV_per_atom": 0, "magnetic_order": "antiferromagnetic", "kind_of_order_is_decided_in_this_method": false}, "notes_on_the_results": {"notes": ["Of the sites that DFT relaxed, the cheapest is Al2.", "Relaxing moves the nearest atoms: 4 O by between 1.04 Å inwards and 0.35 Å outwards. That counts only the distance from the site, and the whole move is up to 1.53 Å. The distances that shorten by 0.4 Å or more, to under 3.6 Å, are 1 O–O from 2.73 to 1.36 Å, 1 Gd–O from 4.56 to 3.44 Å, 1 Gd–O from 4.37 to 3.54 Å, 1 Al–O from 4.32 to 3.14 Å, 1 O–O from 2.97 to 2.53 Å, 1 O–O from 4.06 to 3.19 Å and 2 more, which may include new bonds.", "The crystal's gap in r²SCAN is 4.81 eV, and the vacancy leaves 7.0 electrons in it, about 0.5 eV above the valence band (from 0.2 to 0.7 eV in this cell), and 1.0 electrons in it, about 1.0 eV above the valence band, and 1.0 empty states in it, about 1.8 eV above the valence band. Further filled levels lie up to about 0.1 eV above the valence band.", "Many real oxides, nitrides and halides trap a hole on one or two anions beside a cation's vacancy, and a functional without exact exchange tends to spread it. So such a vacancy's empty levels may lie much deeper in the gap, and nothing here shows that it is a shallow acceptor.", "A learned potential (PET-OMat) gave DFT its first guesses. It also pushed the atoms around this vacancy to look for other minima, and the lowest that it reached in that way led DFT to the form that counts. Such a search can miss a still lower one. Six further starting structures for DFT, on three of the sites, had a new bond between two of the vacancy's anions. Those gave no clearly lower form. Also relaxed: another Al2 from a pushed guess, 0.02 eV higher (its largest move is O's 1.36 Å, its shortest new contact is O–O at 1.34 Å and its highest filled level lies about 0.8 eV above the valence band); a third Al2 from a pushed guess, 0.02 eV higher (its largest move is O's 1.51 Å, its shortest new contact is O–O at 1.36 Å and its highest filled level lies about 1.0 eV above the valence band); Al2 from a starting structure with bonded anions, 0.11 eV higher (its largest move is O's 0.76 Å, its shortest new contact is O–O at 1.33 Å and its highest filled level lies about 1.0 eV above the valence band); another Al2 from a starting structure with bonded anions, 0.11 eV higher; a third Al2 from a starting structure with bonded anions, 0.11 eV higher; Al2 from its first guess, 0.41 eV higher; a third Al2 from its first guess, 0.50 eV higher; another Al2 from its first guess, 0.52 eV higher. Further sites were relaxed only with that potential, which can't rule out Al1 and another Al1.", "The remaining notes are on the crystal's structure and ground state.", "The magnetic order is undecided, since the lowest states are too close to rank with confidence.", "The gap depends on the order: in r²SCAN and on the same k-points, another state, with a net moment of 7.0 μB per formula unit, has a gap that is 0.13 eV narrower."]}, "run_times": {"this_property": ["The learned potential PET-OMat, relaxations of a supercell with a vacancy (79 atoms, 5 defect positions): 89 s on 16 vCPUs (AMD EPYC).", "r²SCAN relaxation in a fixed cell, 13 runs (2×2×2 k-mesh, spin-polarised): from 43 s (79 atoms, 6 steps) to 2.5 min (79 atoms, 11 steps) on 16 vCPUs (AMD EPYC), summing to 21 min.", "r²SCAN single point, 11 runs (spin-polarised): from 18 s (80 atoms, 2×2×2 k-mesh) to 3.3 min (79 atoms, 3×3×3 k-mesh) on 16 vCPUs (AMD EPYC), summing to 15 min.", "Together these used 9.9 vCPU-hours.", "Its runs, timed or not, include those on the perfect crystal, but not any shared ones behind its element's energy."]}}